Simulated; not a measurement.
{"formula": "Sc5W2C7", "space_group": "Cmmm", "property": "Bader charges", "method": {"name": "r²SCAN, with Bader's analysis of the density", "program": "our DFT code", "known_error": "In our tests on over 100 crystals, our DFT code's and VASP's mean charges of an element differed by 0.01 e in the median, and by about 0.3 e at most, in perchlorates, where our DFT code's match a calculation with all the electrons."}, "notes": ["Sites are numbered by element in the order of the structure's list, and are given only where an element's atoms differ by 0.05 e or more.", "A Bader charge is not an oxidation state: in a salt it's usually smaller, and in an alloy it also counts how the atoms share the space.", "Our own script averages the atoms' charges, and gives any maximum of the density on a bond between two like atoms of a non-metal or metalloid to those atoms.", "Electrons between the atoms, as in an electride, count as an atom's unless the density has a maximum there.", "The values leave out spin–orbit coupling."], "values": {"mean_charges_e": {"Sc": 1.68, "W": 0.96, "C": -1.47}, "charges_of_unlike_sites_e": {"Sc1": 1.73, "Sc2": 1.67, "C1": -0.96, "C2": -1.87, "C3": -0.93, "C4": -1.87}, "mean_basin_volumes_Å3": {"Sc": 10.1, "W": 16.8, "C": 13.1}}, "structure": {"cell": {"a": 7.89, "b": 13.839, "c": 3.219}, "sites": [["Sc", "2a", 0, 0, 0], ["Sc", "8q", 0.2086, 0.3722, 0.5], ["W", "4i", 0, 0.2133, 0], ["C", "2b", 0.5, 0, 0], ["C", "4e", 0.25, 0.25, 0], ["C", "4g", 0.3298, 0, 0], ["C", "4j", 0, 0.1177, 0.5]], "relaxed_in": "r²SCAN", "starting_structure": "a calculated one from the Open Quantum Materials Database"}, "ground_state": {"method": "r²SCAN", "program": "our DFT code", "energy_above_hull_meV_per_atom": 0, "magnetic_order": "none"}, "run_times": {"this_property": ["Our DFT code, r²SCAN single point with Bader charges (14 atoms, 520 k-points): 10 s on 16 vCPUs (AMD EPYC)."]}}